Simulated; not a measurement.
{"formula": "Ni4Pt5Ag", "space_group": "P4/mmm", "property": "electric field gradients and quadrupole couplings", "method": {"name": "r²SCAN", "program": "our DFT code", "known_error": "These runs use our DFT code's usual PAW data, as the ground state did."}, "notes": ["The gradients are for atoms at rest. Vzz is the tensor's principal value of largest size. A coupling is the size of eQVzz/h, for the isotope's tabulated quadrupole moment Q (Stone, IAEA, INDC(NDS)-0833, 2021). A site's number counts its element's sites in the structure's order.", "Spin–orbit coupling is left out, which can move the gradients at and beside Pt. In our tests it moved some heavy elements' by next to nothing, and Bi's in Bi₂Se₃ by over half.", "The gradients are those of the magnetic state, whose order, uneven filling of the orbitals or slight distortion can give a site a gradient or an asymmetry that the structure's symmetry forbids. Where it makes a site's atoms differ, the largest is given. An NQR line leaves out the hyperfine field of that order, which would split it.", "The remaining notes are on the crystal's structure and ground state.", "r²SCAN can give a metal moments that are too large, or that the real one lacks, and can choose the wrong order."], "caution": "Some of these results are doubtful; see the notes after them.", "values": {"sites": {"Ni1": {"Vzz_1e21_V_per_m2": 3.04, "asymmetry": 0.0, "isotope": "61Ni", "quadrupole_coupling_size_MHz": 11.9, "highest_NQR_line_MHz": 5.95}, "Ni2": {"Vzz_1e21_V_per_m2": 3.32, "asymmetry": 0.0, "isotope": "61Ni", "quadrupole_coupling_size_MHz": 13.0, "highest_NQR_line_MHz": 6.5}, "Pt1": {"Vzz_1e21_V_per_m2": 5.82, "asymmetry": 0.0, "Vzz_axis": "along c"}, "Pt2": {"Vzz_1e21_V_per_m2": 4.99, "asymmetry": 0.0, "Vzz_axis": "along c"}, "Pt3": {"Vzz_1e21_V_per_m2": 5.02, "asymmetry": 0.0, "Vzz_axis": "along c"}, "Ag": {"Vzz_1e21_V_per_m2": -2.47, "asymmetry": 0.0}}}, "structure": {"cell": {"a": 2.73, "c": 18.435}, "sites": [["Ni", "2g", 0, 0, 0.0957], ["Ni", "2g", 0, 0, 0.2884], ["Pt", "1c", 0.5, 0.5, 0], ["Pt", "2h", 0.5, 0.5, 0.1921], ["Pt", "2h", 0.5, 0.5, 0.382], ["Ag", "1b", 0, 0, 0.5]], "relaxed_in": "r²SCAN", "starting_structure": "a calculated one from the Alexandria database"}, "ground_state": {"method": "r²SCAN", "program": "our DFT code", "energy_above_hull_meV_per_atom": 16, "magnetic_order": "ferromagnetic", "kind_of_order_is_decided_in_this_method": false}, "notes_on_the_results": {"notes": ["By Löwdin's projections in our DFT code, Pt1's d orbitals hold 9.02 electrons, and dxy + dx²−y² − (dxz + dyz)/2 − dz² is −0.09, with z along the axis of Vzz; Pt2's d orbitals hold 9.03 electrons, and dxy + dx²−y² − (dxz + dyz)/2 − dz² is −0.09, with z along the axis of Vzz; Pt3's d orbitals hold 9.09 electrons, and dxy + dx²−y² − (dxz + dyz)/2 − dz² is −0.12, with z along the axis of Vzz. These counts move charge from anions to cations, so they compare only between sites with like neighbours, and to about 0.03 electron. A positive imbalance makes Vzz more positive, but uneven p orbitals, which aren't counted, often outweigh it.", "The gradient at Pt1, Pt2 and Pt3 is what is left of large parts that cancel.", "The gradient at Ni1 and Ni2 is less sure than the known error says. In our repeats of gradients over 0.3 × 10²¹ V/m² that passed our other checks, our DFT code's and VASP's sizes differed by over a quarter at 17 of 48 sites of Ni, against 4% of the sites of most other elements.", "At Ni1, Ni2 and Ag, a coarser mesh of k-points may change the gradient by up to a quarter, or by 0.04 × 10²¹ V/m² where it is small.", "We haven't compared a gradient at Pt1, Pt2 and Pt3 with measurement, so the known error doesn't cover it.", "The remaining notes are on the crystal's structure and ground state.", "The magnetic order is undecided, since the lowest states are too close to rank with confidence."]}, "run_times": {"this_property": ["Our DFT code, r²SCAN single point with electric field gradients (10 atoms, 2,700 k-points, spin-polarised): 52 s on 16 vCPUs (Intel Xeon).", "Our DFT code, r²SCAN single point with electric field gradients on a coarser k-mesh as a check (10 atoms, 1,352 k-points, spin-polarised): 5.0 min on 4 vCPUs (Intel Xeon).", "Our DFT code, r²SCAN single point (10 atoms, 676 k-points, spin-polarised): 59 s on 16 vCPUs (Intel Xeon).", "Together these used 49 vCPU-minutes."]}}